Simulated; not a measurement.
{"formula": "Sc4AuInC2", "space_group": "P-6m2", "property": "electric field gradients and quadrupole couplings", "method": {"name": "r²SCAN", "program": "dft", "known_error": "These runs use the DFT code's usual PAW data, as the ground state did."}, "notes": ["The gradients are for atoms at rest. Vzz is the tensor's principal value of largest size. A coupling is the size of eQVzz/h, for the isotope's tabulated quadrupole moment Q (Stone, IAEA, INDC(NDS)-0833, 2021). A site's number counts its element's sites in the structure's order.", "Spin–orbit coupling is left out, which can move the gradients at and beside Au and In. In our tests it moved some heavy elements' by next to nothing, and Bi's in Bi₂Se₃ by over half.", "The gradients are those of the magnetic state, whose order, uneven filling of the orbitals or slight distortion can give a site a gradient or an asymmetry that the structure's symmetry forbids. Where it makes a site's atoms differ, the largest is given. An NQR line leaves out the hyperfine field of that order, which would split it."], "caution": "Some of these results are doubtful; see the notes after them.", "structure": {"cell": {"a": 3.375, "c": 14.304}, "sites": [["Sc", "2g", 0, 0, 0.3213], ["Sc", "2h", "1/3", "2/3", 0.1517], ["Au", "1a", 0, 0, 0], ["In", "1d", "1/3", "2/3", 0.5], ["C", "2i", "2/3", "1/3", 0.2346]], "relaxed_in": "r²SCAN", "starting_structure": "a calculated one from the Open Quantum Materials Database"}, "values": {"sites": {"Sc1": {"Vzz_1e21_V_per_m2": 1.21, "asymmetry": 0.0, "isotope": "45Sc", "quadrupole_coupling_size_MHz": 6.43, "highest_NQR_line_MHz": 1.38}, "Sc2": {"Vzz_1e21_V_per_m2": 2.11, "asymmetry": 0.0, "isotope": "45Sc", "quadrupole_coupling_size_MHz": 11.2, "highest_NQR_line_MHz": 2.4}, "Au": {"Vzz_1e21_V_per_m2": 5.55, "asymmetry": 0.0, "Vzz_axis": "along c", "isotope": "197Au", "quadrupole_coupling_size_MHz": 73.4, "highest_NQR_line_MHz": 36.7}, "In": {"Vzz_1e21_V_per_m2": -32.9, "asymmetry": 0.0, "isotope": "115In", "quadrupole_coupling_size_MHz": 614, "highest_NQR_line_MHz": 102}, "C": {"Vzz_1e21_V_per_m2": 0.59, "asymmetry": 0.0}}}, "ground_state": {"method": "r²SCAN", "program": "dft", "energy_above_hull_meV_per_atom": 61, "magnetic_order": "ferromagnetic", "kind_of_order_is_decided_in_this_method": false}, "notes_on_the_results": {"notes": ["By Löwdin's projections in the DFT code, Au's d orbitals hold 9.70 electrons, and dxy + dx²−y² − (dxz + dyz)/2 − dz² is +0.05, with z along the axis of Vzz. These counts move charge from anions to cations, so they compare only between sites with like neighbours, and to about 0.03 electron. A positive imbalance makes Vzz more positive, but uneven p orbitals, which aren't counted, often outweigh it.", "The gradient at Au is less sure than the known error says. Those of linear gold(I) were 11 to 38% too small, and those of square-planar gold(III) up to 1.9 mm/s off, most of all where the measured one is near zero.", "At Sc1, Sc2, In and C, a coarser mesh of k-points may change the gradient by up to a quarter, or by 0.04 × 10²¹ V/m² where it is small.", "The remaining notes are on the crystal's structure and ground state.", "The magnetic order is undecided, since a rougher run with opposed spins, which are slight within the atomic spheres, ended near or below parallel spins and wasn't followed up. DFT often gives a metal weak moments that the real one lacks, so this one's may not be real."]}, "run_times": {"this_property": ["r²SCAN single point with electric field gradients (8 atoms, 3,456 k-points, spin-polarised): 2.0 min on 4 vCPUs (Intel Xeon).", "r²SCAN single point with electric field gradients on a coarser k-mesh as a check (8 atoms, 1,805 k-points, spin-polarised): 1.9 min on 4 vCPUs (Intel Xeon).", "r²SCAN single point (8 atoms, 900 k-points, spin-polarised): 1.7 min on 4 vCPUs (AMD EPYC).", "Together these used 22 vCPU-minutes."]}}